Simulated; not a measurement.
{"formula": "Zn8TeSe7", "space_group": "F-43m", "property": "point defect", "of": {"defect": "interstitial Se"}, "method": {"name": "HSE06 supercell at one k-point, with the atoms relaxed from where r²SCAN left them after a search in PBEsol, and corrected for its size, with r²SCAN's changes of energy in a larger supercell of 128 atoms", "program": "VASP 6.6.1, with our DFT code for the band gap and the permittivities, and pydefect 0.10.1 for the correction", "known_error": "This sort of defect wasn't checked systematically, but donors' levels deeper than 0.1 eV were 0.3 eV from measured ones on average, and anion vacancies' 0.5 eV; those tests had no larger supercell and no relaxation in the hybrid."}, "notes": ["Each charge's spin was chosen in PBEsol, at a k-point that splits degenerate levels, so a higher one may be the true one. Only its likeliest places were calculated, so a lower one may have been missed. Only the nearest neighbours are listed, so longer bonds may be left out.", "The remaining notes are on the crystal's structure and ground state.", "The gap in r²SCAN is typically 20 to 30% too narrow, by our tests.", "With spin–orbit coupling a gap in r²SCAN is usually too narrow, so it needn't be nearer the real one than the gap without."], "caution": "Some of these results are doubtful; see the notes after them.", "structure": {"cell": {"a": 11.449}, "sites": [["Zn", "16e", 0.1299, 0.1299, 0.1299], ["Zn", "16e", 0.6247, 0.6247, 0.6247], ["Te", "4a", 0, 0, 0], ["Se", "4b", 0.5, 0.5, 0.5], ["Se", "24g", 0.5005, 0.25, 0.25]], "relaxed_in": "r²SCAN", "starting_structure": "an ordered model of a disordered alloy, made by putting other elements into a structure from the Materials Project or the Crystallography Open Database and relaxing it with the learned potential PET-OMat"}, "values": {"host_band_gap_eV": 2.07, "stable_charges": [2, 0], "further_charges_may_be_stable": true, "transition_levels": [{"charges": "+2/0", "above_valence_band_eV": 0.2, "below_conduction_band_eV": 1.87}]}, "ground_state": {"method": "r²SCAN", "program": "our DFT code", "energy_above_hull_meV_per_atom": 13, "magnetic_order": "none"}, "notes_on_the_results": {"notes": ["Charges from +2 to −2 were calculated, in a supercell of 64 atoms whose images lie 11.4 Å apart. There, at one mean-value k-point, away from Γ, VASP relaxed 41 defect structures with PBEsol, and then, with r²SCAN, the best at each charge that the defect held. A relaxation stops, often at its first step in the second functional, once it is predicted to gain under 4 meV more in the first or 8 meV in the second, and that gain is counted. One that runs out of steps may have up to 50 meV left. The size correction (after Kumagai and Oba) uses a static permittivity of 9.7.", "VASP then relaxed the perfect cell and five of the defect's structures in HSE06, on the same lattice. The perfect cell's atoms moved by up to 0.02 Å, which gained 0.01 eV, and the defect's structures were given the same moves beforehand. The valence-band top is the perfect cell's highest level, moved by r²SCAN's step from its k-point to the true top. The gap of 2.07 eV is HSE06's by our DFT code on r²SCAN's structure, less the 0.05 eV by which relaxing narrowed it at the cell's k-point. These values leave out spin–orbit coupling, which narrows the ground state's gap by 0.16 eV.", "With r²SCAN, VASP also relaxed the states that are stable or nearly so in a larger supercell, of 128 atoms whose images lie 16.2 Å apart, and corrected them likewise. That changed their energies by +0.07 eV at +2, +0.07 eV at +1 and +0.02 eV at 0. HSE06 wasn't run in that cell, and its energies at those charges are given the same changes.", "As the Fermi level rises through the gap, the defect's charge goes from +2 to 0. (+2/0) lies 0.20 eV above the valence-band top and 1.87 eV below the conduction-band bottom. It takes more than one electron at once, but there the charge +1 lies 0.01 eV higher, so near that a negative U isn't shown. No negative state was found to be stable in the gap (though the crossing (0/−2) lies only 0.32 eV inside the conduction band).", "Counting from the valence-band top, the study from r²SCAN's energies, in HSE06's gap of 2.12 eV on r²SCAN's structure, has (+2/+1) at 0.10 eV; (+1/0) at 0.27 eV.", "At a charge of 0, it has 1 Se at 2.32 Å and 2 Zn at 2.38 to 2.49 Å, and one Se atom has moved 1.2 Å away from it. At a charge of +2, it has 1 Se at 2.35 Å, 1 Zn at 2.40 Å and 1 Te at 2.60 Å, and one Zn atom has moved 1.2 Å away from it.", "At a charge of −2 it can rearrange, but the best such structure that was found misses being stable by 0.63 eV where it comes nearest: it has 4 Zn at 2.39 Å.", "The defect's own relaxation in HSE06 gained 0.04 eV at +2, 0.05 eV at +1, 0.05 eV at 0, 0.07 eV at −1 and 0.03 eV at −2.", "The following capture's numbers are only for information, and aren't settled, since one of its two states isn't counted as stable. At a charge of +2 the defect can capture an electron from the conduction-band bottom, which frees 1.86 eV. The atoms then rearrange, by 39.2 amu^½ Å in mass-weighted distance, and give 0.92 eV to phonons, so the emission peaks at 0.93 eV. Of that relaxation, 0.08 eV is the correction for the cell's size, mostly for the ions' polarisation beyond it. The motion and its forces are only those within the cell. An atom moves by 1.5 Å or more, so that distance is too long if a like site lies nearer. By the forces that set off that motion, the phonons' mean energy is 15 meV, and so the Huang–Rhys factor is 62. That makes the band 0.28 eV wide at half its height in the cold, and 0.52 eV at 300 K. The two states' parabolas cross 0.24 eV up, which is the classical barrier to capture without light. Any error in HSE06's gap passes into these energies. This capture is at the level (+2/+1), 0.22 eV above the valence-band top and 1.86 eV below the conduction-band bottom. That isn't among the levels above, since the state at a charge of +1 misses being stable by 0.01 eV where it comes nearest. In that state, with one unpaired electron and 60% of the atoms' spin on two Se, it has 1 Se at 2.29 Å and 2 Zn at 2.45 to 2.62 Å, and one Se atom has moved 1.3 Å away from it.", "That near the valence-band top, and at so high a charge, (+2/0) may not lie in the gap at all, given the error of the correction for the cell's size."]}, "run_times": {"this_property": ["Our DFT code, r²SCAN single point (16 atoms, 3×3×3 k-mesh): 9 s on 4 vCPUs (Intel Xeon 6975P-C).", "Our DFT code, HSE06 single point with band energies (16 atoms, 3×3×3 k-mesh, bands at 1 k-point): 46 s on 16 vCPUs (AMD EPYC).", "Our DFT code, r²SCAN single point with band energies (16 atoms, 4×4×4 k-mesh, bands at 4 k-points): 11 s on 4 vCPUs (AMD EPYC).", "Our DFT code, r²SCAN DFPT Γ-point phonons, permittivity and Born charges with their ground state (16 atoms, 4×4×4 k-mesh, 4×4×4 k-mesh for the density and further k-points of its own for the field's response): 81 s on 16 vCPUs (AMD EPYC).", "pydefect, finite-size charge corrections, 40 runs: 1 to 3 s each on 4 vCPUs, summing to 88 s.", "Its runs, timed or not, include those on the perfect crystal, and the semilocal search for the defect's structures."]}}